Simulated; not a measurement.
{"formula": "C14H17F2NO4", "space_group": "P-1", "property": "spin–orbit splittings at the band edges", "method": {"name": "r²SCAN with spin–orbit coupling", "program": "dft", "known_error": "In our tests on 11 semiconductors with no atom heavier than tellurium, r²SCAN's split-off energies were typically 5% under the measured ones (in Carrier and Wei, arXiv:cond-mat/0403409), while its gaps are usually too narrow, and its spin splittings have had only one test against measurement (Sakano et al., arXiv:1205.3005)."}, "notes": ["The bands, and so the gap, were made self-consistent with spin–orbit coupling, with no atom moved.", "The crystal has an inversion, which with time reversal keeps every level twofold, so no band's spins are split.", "Coordinates of k are in the reciprocal axes of the conventional cell.", "The remaining notes are on the crystal's structure and ground state.", "In a crystal of molecules, the gap in r²SCAN+rVV10 was typically 35 to 45% narrower than by G₀W₀ in our tests."], "structure": {"cell": {"a": 7.858, "b": 8.498, "c": 10.286, "alpha": 90.5, "beta": 107.16, "gamma": 103.98}, "sites": [["C", "2i", 0.0055, 0.4065, 0.2582], ["C", "2i", 0.0256, 0.1972, 0.1189], ["C", "2i", 0.0399, 0.3816, 0.61], ["C", "2i", 0.1502, 0.2974, 0.5838], ["C", "2i", 0.2981, 0.0545, 0.7499], ["C", "2i", 0.3041, 0.5502, 0.7847], ["C", "2i", 0.3272, 0.8468, 0.2701], ["C", "2i", 0.3528, 0.3328, 0.6517], ["C", "2i", 0.3587, 0.3042, 0.8986], ["C", "2i", 0.3569, 0.9632, 0.6497], ["C", "2i", 0.3868, 0.7549, 0.1702], ["C", "2i", 0.4038, 0.2356, 0.7788], ["C", "2i", 0.4201, 0.5122, 0.7001], ["C", "2i", 0.437, 0.0246, 0.2981], ["H", "2i", 0.0709, 0.9037, 0.9513], ["H", "2i", 0.1062, 0.6444, 0.4416], ["H", "2i", 0.113, 0.1526, 0.2061], ["H", "2i", 0.1116, 0.277, 0.068], ["H", "2i", 0.1497, 0.043, 0.7134], ["H", "2i", 0.1793, 0.837, 0.2275], ["H", "2i", 0.278, 0.8362, 0.6352], ["H", "2i", 0.3273, 0.0003, 0.8474], ["H", "2i", 0.3052, 0.6285, 0.1492], ["H", "2i", 0.3213, 0.0104, 0.5492], ["H", "2i", 0.3535, 0.675, 0.8294], ["H", "2i", 0.344, 0.7882, 0.3659], ["H", "2i", 0.3613, 0.8103, 0.0729], ["H", "2i", 0.3957, 0.0889, 0.3715], ["H", "2i", 0.4199, 0.3076, 0.5776], ["H", "2i", 0.4069, 0.085, 0.2034], ["H", "2i", 0.4349, 0.4533, 0.2399], ["O", "2i", 0.0877, 0.7176, 0.837], ["O", "2i", 0.1715, 0.4477, 0.3077], ["O", "2i", 0.3213, 0.4516, 0.8998], ["O", "2i", 0.3607, 0.2324, 1], ["N", "2i", 0.1134, 0.5179, 0.7059], ["F", "2i", 0.0777, 0.1713, 0.4862], ["F", "2i", 0.3991, 0.6069, 0.5896]], "relaxed_in": "r²SCAN+rVV10", "starting_structure": "a measured one from the Crystallography Open Database"}, "values": {"r²SCAN_gap_without_the_coupling_eV": 4.18, "r²SCAN_gap_with_the_coupling_eV": 4.18, "valence_top_at": "near k = (0.37, 0.04, 0.21)", "conduction_bottom_at": "zone-boundary point k = (0, 0.5, −0.5)", "valence_spin_splitting_meV": 0, "valence_spin_splitting_coefficient_α_eV_Å": 0, "conduction_spin_splitting_meV": 0, "conduction_spin_splitting_coefficient_α_eV_Å": 0}, "ground_state": {"method": "r²SCAN+rVV10", "program": "dft", "energy_above_hull_meV_per_atom": 232, "magnetic_order": "none"}, "notes_on_the_results": {"notes": ["Without the coupling, neither edge is a threefold level that lies clear of the other bands, so no split-off energy is given.", "The remaining notes are on the crystal's structure and ground state.", "Its volume ends 9% smaller than in the measured structure from which it began. The calculation leaves out thermal and zero-point expansion."]}, "run_times": {"this_property": ["r²SCAN single point, 2 runs (76 atoms): 9 s (18 k-points) and 60 s (75 k-points) on 16 vCPUs (Intel Xeon).", "r²SCAN single point with band energies, 2 runs (76 atoms, 18 k-points): 30 s (bands at 37 k-points) and 44 s (bands at 78 k-points) on 16 vCPUs (Intel Xeon).", "r²SCAN+SOC single point with band energies (76 atoms, 18 k-points, with a search for the band edges over many further k-points): 51 s on 16 vCPUs (Intel Xeon).", "Together these used 52 vCPU-minutes."]}}